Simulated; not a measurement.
{"formula": "Zr2Zn3Al3", "space_group": "Pmmm", "property": "Bader charges", "method": {"name": "r²SCAN, with Bader's analysis of the density", "program": "our DFT code", "known_error": "In our tests on over 100 crystals, our DFT code's and VASP's mean charges of an element differed by 0.01 e in the median, and by about 0.3 e at most, in perchlorates, where our DFT code's match a calculation with all the electrons."}, "notes": ["Sites are numbered by element in the order of the structure's list, and are given only where an element's atoms differ by 0.05 e or more.", "A Bader charge is not an oxidation state: in a salt it's usually smaller, and in an alloy it also counts how the atoms share the space.", "Our own script averages the atoms' charges, and gives any maximum of the density on a bond between two like atoms of a non-metal or metalloid to those atoms.", "Electrons between the atoms, as in an electride, count as an atom's unless the density has a maximum there."], "values": {"mean_charges_e": {"Zr": 1.07, "Zn": -0.65, "Al": -0.06}, "charges_of_unlike_sites_e": {"Zn1": -0.6, "Zn2": -0.62, "Zn3": -0.74, "Al1": -0.15, "Al2": -0.02}, "mean_basin_volumes_Å3": {"Zr": 15.6, "Zn": 17.5, "Al": 16.4}}, "structure": {"cell": {"a": 4.031, "b": 4.055, "c": 8.127}, "sites": [["Zr", "2q", 0, 0, 0.2515], ["Zn", "1b", 0.5, 0, 0], ["Zn", "1e", 0, 0.5, 0], ["Zn", "1g", 0, 0.5, 0.5], ["Al", "1d", 0.5, 0, 0.5], ["Al", "2t", 0.5, 0.5, 0.2436]], "relaxed_in": "r²SCAN", "starting_structure": "a calculated one, made by putting other elements into a structure from the Materials Project or the Crystallography Open Database and relaxing it with the learned potential PET-OMat"}, "ground_state": {"method": "r²SCAN", "program": "our DFT code", "energy_above_hull_meV_per_atom": 0, "magnetic_order": "none"}, "run_times": {"this_property": ["Our DFT code, r²SCAN single point with Bader charges (8 atoms, 648 k-points): 22 s on 4 vCPUs (AMD EPYC)."]}}